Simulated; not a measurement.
{"formula": "NiMn5S8", "space_group": "F-43m", "property": "electric field gradients and quadrupole couplings", "method": {"name": "r²SCAN", "program": "dft", "known_error": "In our tests on 74 crystals, none a known magnet or with a U, 83 quadrupole couplings lay typically 10% from the measured ones, but small ones can be far off, and in four salts with nearly degenerate d orbitals Fe's Mössbauer splittings were mostly 1.6 to 3 times too large."}, "notes": ["The gradients are for atoms at rest. Vzz is the tensor's principal value of largest size. A coupling is the size of eQVzz/h, for the isotope's tabulated quadrupole moment Q (Stone, IAEA, INDC(NDS)-0833, 2021). A site's number counts its element's sites in the structure's order.", "The gradients are those of the magnetic state, whose order, uneven filling of the orbitals or slight distortion can give a site a gradient or an asymmetry that the structure's symmetry forbids. Where it makes a site's atoms differ, the largest is given. An NQR line leaves out the hyperfine field of that order, which would split it.", "The remaining notes are on the crystal's structure and ground state.", "Without a U, r²SCAN can turn an insulating sulfide or selenide with moments into a metal, as r²SCAN did GaV₄S₈ in our tests, though most such metals had no gap in HSE06 either.", "r²SCAN can give a metal moments that are too large, or that the real one lacks, and can choose the wrong order.", "r²SCAN's large moments on Mn made several metals' volumes over 5% too large in our tests."], "caution": "Some of these results are doubtful; see the notes after them.", "structure": {"cell": {"a": 9.985}, "sites": [["Ni", "4a", 0, 0, 0], ["Mn", "4c", 0.25, 0.25, 0.25], ["Mn", "16e", 0.6253, 0.6253, 0.6253], ["S", "16e", 0.3841, 0.3841, 0.3841], ["S", "16e", 0.8702, 0.8702, 0.8702]], "relaxed_in": "r²SCAN", "starting_structure": "a calculated one from the Alexandria database"}, "values": {"sites": {"Ni": {"Vzz_1e21_V_per_m2": 0.0}, "Mn1": {"Vzz_1e21_V_per_m2": 0.0}, "Mn2": {"Vzz_1e21_V_per_m2": -0.11, "asymmetry": 0.0, "Vzz_axis": "along ⟨111⟩", "isotope": "55Mn", "quadrupole_coupling_size_MHz": 0.878, "highest_NQR_line_MHz": 0.263}, "S1": {"Vzz_1e21_V_per_m2": -1.47, "asymmetry": 0.0, "isotope": "33S", "quadrupole_coupling_size_MHz": 2.47, "highest_NQR_line_MHz": 1.24}, "S2": {"Vzz_1e21_V_per_m2": 0.89, "asymmetry": 0.0, "isotope": "33S", "quadrupole_coupling_size_MHz": 1.49, "highest_NQR_line_MHz": 0.746}}}, "ground_state": {"method": "r²SCAN", "program": "dft", "energy_above_hull_meV_per_atom": 22, "magnetic_order": "ferrimagnetic"}, "notes_on_the_results": {"notes": ["At Mn2, a coarser mesh of k-points changes the gradient by 7%.", "By Löwdin's projections, Mn2's d orbitals hold 5.36 electrons, and dxy + dx²−y² − (dxz + dyz)/2 − dz² is −0.01, with z along the axis of Vzz. These counts move charge from anions to cations, so they compare only between sites with like neighbours, and to about 0.03 electron. A positive imbalance makes Vzz more positive, but uneven p orbitals, which aren't counted, often outweigh it.", "At S1 and S2, a coarser mesh of k-points may change the gradient by up to a quarter, or by 0.04 × 10²¹ V/m² where it is small.", "The remaining notes are on the crystal's structure and ground state.", "The Mn ions lie on a symmetry axis and, by a rough count from the net moment, may have their d level partly filled, and no run started from a Jahn–Teller distortion that alternates from ion to ion. So r²SCAN could have missed a gap that needs such a distortion, or an order of the orbitals or charges."]}, "run_times": {"this_property": ["r²SCAN single point with electric field gradients (14 atoms, 9×9×9 k-mesh, spin-polarised): 29 s on 16 vCPUs (AMD EPYC).", "r²SCAN single point with electric field gradients (14 atoms, 7×7×7 k-mesh, spin-polarised): 68 s on 4 vCPUs (AMD EPYC).", "r²SCAN single point (14 atoms, 7×7×7 k-mesh, spin-polarised): 88 s on 4 vCPUs (AMD EPYC).", "Together these used 18 vCPU-minutes."]}}